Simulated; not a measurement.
{"material": "amorphous Sn₅₀Zn₃₄Al₁₆ oxide", "family": "amorphous oxide semiconductors", "design": {"base": "Sn", "second": "Al", "second_percent": 16, "third": "Zn", "third_percent": 34, "fourth": null, "fourth_percent": 0}, "nominal_atomic_percent": {"Al": 6.2, "O": 61.24, "Sn": 19.38, "Zn": 13.18}, "method": "One cell of this glass, which learned potentials quenched from the melt and DFT then relaxed. One cell's values scatter about the glass's. Springs kept the hot anions from pairing. So fast a quench leaves more disorder than a real glass has, and the composition may really crystallise or unmix. VASP then calculated the cells in r²SCAN+rVV10 at one k-point, without spin. A learned potential proposes how the ions follow a strain or a field, and directions in which it slides are pinned. That can leave one cell's modulus a fifth too high. The moduli are Voigt's averages, an upper bound. Neighbours are counted within 1.32 times the cation's usual distance to its three nearest anions, and their means are over the cations. The mean bond length averages each kind of bond's median. The formation energy is from the elements' crystals and molecules, with no correction. The electrons' responses are plain r²SCAN's. The spectrum is of independent electrons on a finer mesh, with the empty bands raised by HSE06's shift. Tauc's line is fitted where α is 30,000 to 200,000 per cm, and no gap is given where it ends well below the cells' lowest transitions. The index is at 633 nm, from ε∞ in a finite field, with that spectrum's dispersion.", "check_against_measurements": {"summary": "Against measurements on dense films and bulk glasses of oxides and oxynitrides, this method's mean error, and its root-mean-square error in a change, were: density 1% low and 5% (45 cases); Young's modulus 18% low and 21% (29 cases); index 1% high and 3% (34 cases); dielectric constant κ 3% low and 37% (76 cases); Tauc gap 13% low and 23% (31 cases, and 1 with no value). Over amorphous materials of all sorts, they were 1% high and 2% for 50 bond lengths, and 1% high and 13% for 53 coordination numbers. No formation energy or thermal conductivity was compared.", "properties": {"density": {"bar": "met", "least_change_taken_as_resolved": "12%"}, "Young's modulus": {"bar": "missed, with an error in a change of 21% (23% among films), against a bar of 11% and 64% for predicting no change", "least_change_taken_as_resolved": "26%"}, "refractive index": {"bar": "missed, with an error in a change of 4.1% among films, against a bar of 3.5% and 19% for predicting no change", "least_change_taken_as_resolved": "7%"}, "dielectric constant κ": {"bar": "missed, with an error in a change of 37% (45% among films), against a bar of 15% and 90% for predicting no change", "least_change_taken_as_resolved": "57%"}, "mean bond length": {"bar": "missed, with an error in a change of 2.7% among films, against a bar of 2% and 22% for predicting no change", "least_change_taken_as_resolved": "4%"}, "mean coordination number": {"bar": "missed, with an error in a change of 13% (15% among films), against a bar of 10% and 69% for predicting no change", "least_change_taken_as_resolved": "17%"}}}, "atoms_in_the_cell": {"Al": 6, "O": 60, "Sn": 19, "Zn": 13}, "density_g_per_cm3": 5.883, "youngs_modulus_gpa": 114.59, "mean_coordination": 5.184, "mean_bond_length_angstrom": 2.01, "formation_energy_ev_per_atom": -1.906, "bulk_modulus_gpa": 99.402, "shear_modulus_gpa": 43.808, "failures": [], "structure_from_the_learned_potential": {"cubic_cell_side_angstrom": 10.587, "positions_angstrom": {"Al": [[3.978, 0.305, 0.523], [3.006, 8.598, 5.384], [4.877, 2.038, 6.398], [4.676, 9.144, 2.601], [0.203, 2.556, 3.295], [0.639, 0.426, 5.129]], "O": [[7.047, 3.246, 4.912], [7.102, 5.874, 4.293], [2.567, 1.773, 0.722], [3.258, 7.024, 10.479], [3.303, 9.073, 3.718], [7.883, 0.848, 4.415], [4.806, 1.329, 4.761], [1.317, 0.953, 3.447], [4.234, 3.668, 5.752], [1.103, 4.569, 6.0], [10.138, 6.274, 4.125], [9.972, 6.822, 1.18], [4.466, 4.381, 2.387], [3.242, 1.971, 7.461], [1.586, 8.921, 8.467], [5.048, 7.31, 2.217], [1.586, 3.654, 3.205], [6.808, 10.013, 9.313], [8.255, 8.114, 3.372], [8.194, 1.116, 7.422], [1.904, 6.339, 3.035], [7.478, 0.056, 1.93], [10.185, 9.697, 4.676], [9.599, 6.667, 6.658], [4.904, 9.299, 0.757], [3.38, 5.583, 7.93], [9.631, 3.941, 2.887], [3.503, 10.409, 9.28], [8.752, 3.811, 7.35], [9.324, 8.966, 8.712], [0.779, 0.682, 9.576], [4.439, 0.59, 2.267], [7.363, 7.807, 0.522], [2.396, 9.838, 1.062], [5.905, 5.529, 10.081], [7.122, 3.241, 9.897], [5.58, 0.52, 7.175], [2.313, 10.385, 5.779], [1.431, 7.889, 6.06], [0.626, 6.224, 8.917], [9.848, 9.726, 1.384], [10.26, 2.057, 4.946], [5.535, 7.8, 8.712], [1.476, 4.776, 0.791], [7.307, 5.249, 1.619], [3.457, 6.629, 5.118], [10.231, 1.862, 1.719], [5.077, 1.598, 10.292], [5.95, 2.942, 7.635], [3.812, 4.009, 10.458], [9.506, 4.317, 10.309], [1.632, 3.697, 8.693], [8.602, 1.023, 10.077], [6.232, 5.766, 6.916], [8.182, 6.239, 8.835], [5.953, 9.632, 3.75], [0.356, 0.652, 6.986], [4.35, 8.716, 6.516], [7.454, 8.449, 6.222], [6.761, 2.706, 2.12]], "Sn": [[2.353, 5.426, 9.667], [2.69, 3.98, 6.941], [8.494, 7.125, 5.1], [8.504, 2.351, 5.865], [5.273, 7.407, 0.061], [9.692, 0.361, 8.504], [0.87, 0.464, 1.095], [6.595, 1.412, 8.875], [5.799, 3.937, 0.785], [8.853, 9.98, 3.292], [8.524, 6.023, 0.177], [0.241, 5.473, 2.302], [6.174, 1.1, 3.267], [2.155, 0.188, 7.818], [0.185, 7.757, 7.739], [2.793, 3.538, 1.67], [7.036, 4.609, 8.285], [1.374, 6.223, 4.98], [8.051, 9.718, 0.279]], "Zn": [[8.911, 2.716, 0.559], [4.972, 9.581, 8.269], [5.985, 9.614, 5.673], [6.902, 6.985, 2.644], [7.443, 7.904, 8.052], [3.192, 0.524, 3.883], [7.761, 4.16, 3.281], [2.369, 8.672, 10.186], [3.377, 2.388, 9.454], [10.268, 4.457, 8.461], [3.843, 6.172, 3.225], [5.82, 4.745, 5.345], [4.616, 6.846, 7.11]]}}, "structure_relaxed_by_dft": {"cubic_cell_side_angstrom": 10.606, "positions_angstrom": {"Al": [[3.976, 0.303, 0.519], [3.004, 8.618, 5.398], [4.884, 2.049, 6.401], [4.673, 9.159, 2.603], [0.215, 2.555, 3.315], [0.641, 0.422, 5.138]], "O": [[7.068, 3.265, 4.926], [7.121, 5.888, 4.302], [2.567, 1.774, 0.721], [3.274, 7.033, 10.492], [3.308, 9.091, 3.731], [7.898, 0.852, 4.411], [4.817, 1.354, 4.757], [1.33, 0.967, 3.482], [4.244, 3.684, 5.768], [1.107, 4.582, 6.021], [10.157, 6.274, 4.144], [9.996, 6.834, 1.183], [4.475, 4.396, 2.397], [3.242, 1.973, 7.463], [1.585, 8.94, 8.476], [5.058, 7.326, 2.216], [1.596, 3.66, 3.219], [6.806, 10.044, 9.335], [8.275, 8.137, 3.38], [8.207, 1.131, 7.444], [1.908, 6.355, 3.034], [7.483, 0.053, 1.916], [10.195, 9.717, 4.675], [9.6, 6.689, 6.68], [4.899, 9.315, 0.759], [3.392, 5.592, 7.954], [9.657, 3.938, 2.886], [3.507, 10.426, 9.29], [8.769, 3.816, 7.359], [9.344, 8.986, 8.737], [0.775, 0.693, 9.581], [4.442, 0.589, 2.266], [7.379, 7.824, 0.521], [2.394, 9.856, 1.054], [5.921, 5.543, 10.11], [7.12, 3.239, 9.917], [5.588, 0.529, 7.174], [2.312, 10.396, 5.798], [1.425, 7.899, 6.07], [0.636, 6.234, 8.936], [9.865, 9.741, 1.367], [10.274, 2.057, 4.961], [5.548, 7.818, 8.731], [1.49, 4.782, 0.804], [7.326, 5.259, 1.63], [3.462, 6.639, 5.131], [10.253, 1.846, 1.744], [5.071, 1.59, 10.302], [5.96, 2.948, 7.642], [3.829, 4.013, 10.489], [9.517, 4.315, 10.334], [1.648, 3.701, 8.718], [8.628, 1.024, 10.094], [6.25, 5.778, 6.937], [8.204, 6.241, 8.858], [5.955, 9.648, 3.751], [0.349, 0.646, 6.994], [4.353, 8.732, 6.53], [7.471, 8.471, 6.226], [6.765, 2.711, 2.124]], "Sn": [[2.36, 5.433, 9.697], [2.7, 3.992, 6.96], [8.515, 7.144, 5.103], [8.517, 2.351, 5.875], [5.289, 7.422, 0.062], [9.703, 0.365, 8.513], [0.868, 0.463, 1.072], [6.593, 1.417, 8.89], [5.814, 3.955, 0.795], [8.873, 10.005, 3.278], [8.541, 6.028, 0.184], [0.242, 5.483, 2.311], [6.185, 1.094, 3.261], [2.154, 0.189, 7.831], [0.181, 7.764, 7.763], [2.805, 3.535, 1.682], [7.052, 4.61, 8.302], [1.386, 6.231, 4.984], [8.067, 9.733, 0.266]], "Zn": [[8.932, 2.708, 0.573], [4.987, 9.602, 8.277], [5.991, 9.624, 5.679], [6.913, 7.005, 2.65], [7.444, 7.885, 8.046], [3.202, 0.538, 3.899], [7.785, 4.167, 3.293], [2.395, 8.687, 10.187], [3.371, 2.401, 9.47], [10.282, 4.464, 8.478], [3.852, 6.191, 3.229], [5.834, 4.761, 5.353], [4.626, 6.859, 7.127]]}}, "run_times": ["melt and quench on the learned potential PET-MAD-S 1.6, 6 runs (98 atoms): 2,135 to 5,301 s each on 16 vCPUs (AMD EPYC, Intel Xeon).", "r²SCAN+rVV10 relaxation in VASP, 6 runs (98 atoms): 554 to 1,977 s each on 16 vCPUs (AMD EPYC, Intel Xeon).", "r²SCAN response to a field in VASP, 4 runs (98 atoms): 1,240 to 3,552 s each on 16 vCPUs (AMD EPYC, Intel Xeon).", "r²SCAN+rVV10 force constants in VASP, 4 runs (98 atoms): 1,536 to 7,276 s each on 16 vCPUs (AMD EPYC, Intel Xeon).", "r²SCAN+rVV10 elastic constants in VASP, 6 runs (98 atoms): 2,338 to 6,900 s each on 16 vCPUs (AMD EPYC, Intel Xeon).", "HSE06 levels in VASP, 4 runs (98 atoms): 231 to 314 s each on 16 vCPUs (AMD EPYC, Intel Xeon).", "r²SCAN optical spectrum in VASP, 4 runs (98 atoms): 1,222 to 2,121 s each on 16 vCPUs (AMD EPYC)."]}